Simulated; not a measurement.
{"formula": "Zr2Pd2AlSb", "space_group": "I-42d", "property": "Bader charges", "method": {"name": "r²SCAN, with Bader's analysis of the density", "program": "our DFT code", "known_error": "In our tests on over 100 crystals, our DFT code's and VASP's mean charges of an element differed by 0.01 e in the median, and by about 0.3 e at most, in perchlorates, where our DFT code's match a calculation with all the electrons."}, "notes": ["A Bader charge is not an oxidation state: in a salt it's usually smaller, and in an alloy it also counts how the atoms share the space.", "Our own script averages the atoms' charges, and gives any maximum of the density on a bond between two like atoms of a non-metal or metalloid to those atoms.", "The values leave out spin–orbit coupling.", "The remaining notes are on the crystal's structure and ground state.", "In an intermetallic compound, boride, carbide or silicide of a transition metal, the gap in r²SCAN can be too wide as well as too narrow."], "structure": {"cell": {"a": 6.278, "c": 12.566}, "sites": [["Zr", "8c", 0, 0, 0.2456], ["Pd", "8d", 0.2413, 0.25, 0.125], ["Al", "4a", 0, 0, 0], ["Sb", "4b", 0, 0, 0.5]], "relaxed_in": "r²SCAN", "starting_structure": "a calculated one from the Open Quantum Materials Database"}, "values": {"mean_charges_e": {"Zr": 1.66, "Pd": -1.97, "Al": 1.12, "Sb": -0.48}, "mean_basin_volumes_Å3": {"Zr": 15.4, "Pd": 26.5, "Al": 12.8, "Sb": 27.3}}, "ground_state": {"method": "r²SCAN", "program": "our DFT code", "energy_above_hull_meV_per_atom": 18, "magnetic_order": "none"}, "run_times": {"this_property": ["Our DFT code, r²SCAN single point with Bader charges (12 atoms, 147 k-points): 36 s on 4 vCPUs (AMD EPYC)."]}}